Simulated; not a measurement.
{"material": "NbN on GaN(000-1)", "family": "contacts to nitride semiconductors", "design": {"semiconductor": "GaN", "face": "(000-1)", "contact": "NbN"}, "name": "NbN on GaN(000-1)", "semiconductor": "GaN", "semiconductor_face": "(000-1)", "contact": "NbN", "contact_structure": "rock salt", "contact_space_group": "Fm-3m", "spin": "none, so any magnetic order is left out", "terminating_element": null, "segregated_element": null, "method": "Periodic cells of alternating semiconductor and contact, each with two interfaces and its own orientation of the contact, which takes the strain. The learned potential PET-MAD chose each cell's endings and arrangement. Our DFT code then relaxed all but the semiconductor's middle in r²SCAN (PAW, 480 eV). A barrier joins r²SCAN's Fermi level to the bulk's HSE06 band edges through the electrostatic potential in that middle, with spin–orbit coupling in the valence edge. It is the named face's, and the interface energy is the mean of that face's and the opposite one's. The interface energy is against the bulk semiconductor and a bulk supercell of the strained contact that is free to distort, at the chemical potentials given, which are in the middle of any range that is left free, and against the pure element for any added atoms. That supercell has the area in which the cell was searched, and is at least 8 Å thick. The interface energy with no reservoir has each cell at the potentials that favour it least, of those that the two crystals allow. A relaxation has settled once its forces are under 0.12 eV/Å and the next step promises under 0.03 eV, or once they are under 0.35 eV/Å and two steps have gained under 0.03 eV.", "check_against_measurements": {"summary": "This method failed its comparison with measurements on such contacts. Against published electron barriers of 13 contacts on GaN and AlN, it was 1.16 eV off (root mean square), though studies of n-type and p-type layers differ by more than that among themselves. Within one study, the difference between two contacts was 1.00 eV off, which is worse than the 0.42 eV of predicting none. AlGaN₂, BN, most compounds and interface energies are unchecked. That comparison came before the search was made to favour stoichiometric faces, and a rerun of most of its cases was still worse than predicting none. The calculated gaps of GaN and AlN are 3.15 and 5.61 eV, against a measured 3.43 (Liu et al., MRS Proceedings) and 6.02 (Physical Review B 82, 075208, 2010). So these values are this method's, and aren't known to be a real contact's.", "properties": {}}, "notes": ["with one cell, the barrier is that of the arrangement found, and another search could give a different one", "on this polar face the barrier is rough, as the potential's slope in the semiconductor's middle is followed in a straight line to the face", "every interface is clean and at 0 K; the search lets the outer 3 to 4 Å of each crystal mix, which for a reactive metal can take up most or all of the contact, as that may be only 11 Å thick", "the search is short and can miss the lowest arrangement, and the barriers have no image lowering or band bending", "the k-mesh is shifted to leave out the zone's centre, so states at a band's very edge aren't sampled; a negative barrier means that the Fermi level lies in the band, and its size is rough", "VASP supplied the band edges' small steps from the k-mesh to the true extrema, and the spin–orbit shift", "the search could add or remove outer atoms, so the element that meets the contact needn't be the one that usually ends this face"], "electron_barrier_eV": 1.95, "hole_barrier_eV": 1.2, "hse06_band_gap_eV": 3.15, "interface_energy_J_per_m2": 0.38, "interface_energy_with_no_reservoir_J_per_m2": 0.77, "values_are": "means over the cells", "cells_without_a_result": 0, "barrier_standard_error_eV": 0.27, "barrier_standard_error_is": "from the 0.27 eV by which such a contact's cells usually scatter", "chemical_potentials_against_the_elements_eV": {"Ga": -0.65, "N": -0.65, "Nb": -1.56}, "cells": [{"contact_face": "(111)", "contact_strains_percent": [2.2, 2.2], "area_angstrom2": 26.4, "formula": "Ga24N42Nb16", "electron_barrier_eV": 1.95, "hole_barrier_eV": 1.2, "interface_energy_J_per_m2": 0.38, "rough_electron_barrier_at_the_opposite_face_eV": 0.98, "k_mesh": [6, 6, 1], "largest_force_eV_per_angstrom": 0.131, "relaxation_settled": true, "thickest_mixed_layer_angstrom": 0.0, "contact_atoms": 31, "contact_atoms_over_3.6_angstrom_from_the_semiconductors": 17, "structure_from_the_learned_potential": {"lattice_angstrom": [[4.783, 2.761, 0.0], [-4.783, 2.761, 0.0], [-3.192, 0.017, 35.403]], "species": ["Nb", "Nb", "Nb", "N", "N", "N", "Nb", "Nb", "Nb", "N", "N", "N", "Ga", "Ga", "Ga", "N", "N", "N", "Ga", "Ga", "Ga", "N", "N", "N", "Ga", "Ga", "Ga", "N", "N", "N", "Ga", "Ga", "Ga", "N", "N", "N", "Ga", "Ga", "Ga", "N", "N", "N", "Ga", "Ga", "Ga", "N", "N", "N", "Ga", "Ga", "Ga", "N", "N", "N", "Ga", "Ga", "Ga", "N", "N", "N", "Nb", "N", "N", "N", "Nb", "Nb", "Nb", "N", "N", "N", "Nb", "Nb", "Nb", "N", "N", "N", "Nb", "Nb", "Nb", "N", "N", "N"], "cartesian_positions_angstrom": [[0.114, 3.742, -13.51], [-3.208, 3.565, -13.522], [-1.698, 0.955, -13.516], [-0.019, 1.846, -12.381], [3.185, 1.812, -12.382], [1.624, 4.614, -12.23], [0.022, -0.019, -11.122], [-1.606, 2.745, -11.031], [1.597, 2.78, -11.116], [-0.007, 3.67, -10.033], [-1.588, 0.92, -10.034], [-3.178, 3.678, -10.036], [-1.591, 0.914, -8.079], [0.001, 3.677, -8.078], [-3.19, 3.681, -8.081], [1.596, 2.758, -7.467], [0.001, -0.005, -7.467], [-1.596, 2.758, -7.466], [-1.593, 2.761, -5.502], [0.001, -0.001, -5.501], [1.595, 2.76, -5.5], [-3.188, 3.68, -4.879], [3.189, 3.681, -4.88], [0.0, 3.681, -4.879], [-3.188, 3.682, -2.917], [3.188, 3.682, -2.917], [0.0, 3.682, -2.917], [-1.594, 2.761, -2.277], [0.0, 0.0, -2.277], [1.594, 2.761, -2.277], [-1.594, 2.761, -0.32], [0.0, 0.0, -0.32], [1.594, 2.761, -0.32], [-3.188, 3.682, 0.32], [3.188, 3.682, 0.32], [0.0, 3.682, 0.32], [-3.188, 3.682, 2.277], [3.188, 3.682, 2.277], [0.0, 3.682, 2.277], [-1.594, 2.761, 2.917], [0.0, 0.0, 2.917], [1.594, 2.761, 2.917], [-1.593, 2.763, 4.869], [0.002, 0.004, 4.869], [1.594, 2.765, 4.869], [-3.185, 3.686, 5.507], [3.188, 3.681, 5.508], [-0.003, 3.686, 5.508], [1.604, 0.93, 7.46], [3.189, 3.674, 7.46], [-0.009, 3.692, 7.461], [1.576, 2.775, 8.091], [0.018, 0.014, 8.091], [-1.594, 2.744, 8.091], [1.497, 2.822, 10.044], [-1.593, 2.655, 10.045], [0.098, 0.06, 10.045], [-0.101, 3.744, 10.698], [3.189, 3.57, 10.702], [1.697, 0.985, 10.702], [3.186, 1.85, 12.109], [1.677, 2.731, 13.275], [-1.603, 2.86, 13.276], [4.706, 2.715, 13.278], [-1.573, 1.127, 14.313], [1.411, 0.855, 14.317], [0.154, 3.574, 14.329], [-3.188, 1.852, 15.592], [3.185, 1.842, 15.712], [-0.009, 1.839, 15.71], [1.569, 2.867, 16.912], [-1.676, 2.706, 16.917], [0.089, -0.037, 16.918], [1.692, 1.033, 18.156], [-1.563, 0.787, 18.159], [-0.152, 3.716, 18.166], [-3.201, 1.848, 19.196], [3.183, 1.854, 19.603], [-0.003, 1.837, 19.216], [1.468, 2.839, 20.579], [-1.607, 2.635, 20.575], [0.113, 0.071, 20.598]]}, "structure_relaxed_in_r2scan": {"lattice_angstrom": [[4.783, 2.761, 0.0], [-4.783, 2.761, 0.0], [-3.158, 0.036, 35.456]], "species": ["Nb", "Nb", "Nb", "N", "N", "N", "Nb", "Nb", "Nb", "N", "N", "N", "Ga", "Ga", "Ga", "N", "N", "N", "Ga", "Ga", "Ga", "N", "N", "N", "Ga", "Ga", "Ga", "N", "N", "N", "Ga", "Ga", "Ga", "N", "N", "N", "Ga", "Ga", "Ga", "N", "N", "N", "Ga", "Ga", "Ga", "N", "N", "N", "Ga", "Ga", "Ga", "N", "N", "N", "Ga", "Ga", "Ga", "N", "N", "N", "Nb", "N", "N", "N", "Nb", "Nb", "Nb", "N", "N", "N", "Nb", "Nb", "Nb", "N", "N", "N", "Nb", "Nb", "Nb", "N", "N", "N"], "cartesian_positions_angstrom": [[0.016, 3.81, -13.498], [-3.333, 3.608, -13.536], [-1.462, 0.838, -13.531], [0.0, 1.928, -12.348], [3.081, 1.809, -12.374], [1.685, 4.546, -12.352], [-0.003, -0.014, -11.218], [-1.62, 2.775, -11.13], [1.598, 2.787, -11.043], [0.003, 3.651, -10.039], [-1.628, 0.931, -10.036], [-3.169, 3.708, -10.041], [-1.591, 0.921, -8.096], [-0.002, 3.682, -8.096], [-3.19, 3.679, -8.099], [1.594, 2.76, -7.466], [-0.0, -0.0, -7.468], [-1.595, 2.761, -7.462], [-1.596, 2.76, -5.505], [0.002, -0.001, -5.508], [1.594, 2.762, -5.509], [-3.189, 3.684, -4.874], [3.19, 3.679, -4.875], [-0.001, 3.681, -4.874], [-3.188, 3.682, -2.917], [3.188, 3.682, -2.917], [0.0, 3.682, -2.917], [-1.594, 2.761, -2.277], [0.0, 0.0, -2.277], [1.594, 2.761, -2.277], [-1.594, 2.761, -0.32], [0.0, 0.0, -0.32], [1.594, 2.761, -0.32], [-3.188, 3.682, 0.32], [3.188, 3.682, 0.32], [0.0, 3.682, 0.32], [-3.188, 3.682, 2.277], [3.188, 3.682, 2.277], [0.0, 3.682, 2.277], [-1.594, 2.761, 2.917], [0.0, 0.0, 2.917], [1.594, 2.761, 2.917], [-1.594, 2.76, 4.874], [0.003, 0.004, 4.875], [1.592, 2.766, 4.874], [-3.183, 3.688, 5.501], [3.189, 3.678, 5.503], [-0.005, 3.686, 5.502], [1.604, 0.93, 7.46], [3.189, 3.675, 7.463], [-0.009, 3.692, 7.462], [1.576, 2.774, 8.084], [0.02, 0.016, 8.082], [-1.595, 2.746, 8.086], [1.5, 2.826, 10.045], [-1.59, 2.654, 10.048], [0.09, 0.057, 10.044], [-0.098, 3.746, 10.693], [3.191, 3.572, 10.69], [1.692, 0.984, 10.706], [3.167, 1.832, 12.127], [1.682, 2.737, 13.26], [-1.589, 2.851, 13.248], [4.683, 2.708, 13.26], [-1.602, 1.187, 14.301], [1.358, 0.801, 14.234], [0.211, 3.542, 14.316], [-3.222, 1.889, 15.671], [3.199, 1.854, 15.729], [0.008, 1.754, 15.666], [1.559, 2.744, 16.878], [-1.543, 2.773, 16.851], [-0.025, -0.018, 17.062], [1.726, 0.983, 18.112], [-1.725, 0.953, 18.094], [-0.04, 3.595, 18.17], [-3.298, 1.932, 19.288], [3.313, 1.945, 19.376], [-0.032, 1.694, 19.277], [1.568, 2.772, 20.491], [-1.589, 2.762, 20.592], [0.055, 0.024, 20.729]]}}], "notes_on_the_results": {"notes": ["at this strain the contact's ideal crystal is unstable, and distorts in the cell as it does in the bulk; the interface energy is rough, since a thin film needn't distort just as that bulk does, and each 0.03 eV an atom between them is worth about 0.3 J/m², or 28% of a typical 1 J/m²", "the search could add or remove atoms at the chemical potentials given, as if from a reservoir, and the interface energy includes what that gained; had the two crystals been their only source, with pure elements left over, the same cells would give 0.77 J/m², or less if those elements reacted in turn"]}, "run_times": ["structure search with the learned potential PET-MAD, 2 runs (82 to 193 atoms): 564 to 911 s each on 16 vCPUs (AMD EPYC).", "r²SCAN relaxation in our DFT code (82 atoms): 232 s on 16 vCPUs (AMD EPYC).", "r²SCAN single point in our DFT code (82 atoms): 123 s on 16 vCPUs (AMD EPYC).", "relaxation of the strained bulk contact with the learned potential PET-MAD (2 atoms): 15 s on 4 vCPUs (Intel Xeon).", "relaxations of a shaken bulk supercell with the learned potential PET-MAD (24 atoms): 51 s on 16 vCPUs (AMD EPYC).", "r²SCAN relaxation of a bulk supercell of the contact in our DFT code (24 atoms): 71 s on 16 vCPUs (Intel Xeon).", "r²SCAN single point of a bulk supercell of the contact in our DFT code, 2 runs (24 atoms): 21 s each on 16 vCPUs (AMD EPYC).", "r²SCAN single points of the bulk references in our DFT code (2 atoms): 8 s on 16 vCPUs (Intel Xeon)."]}